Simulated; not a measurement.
{"formula": "Ca2SiO4", "space_group": "Pnma", "property": "Seebeck coefficient against doping and temperature", "of": {"carriers": "electrons"}, "method": {"name": "Boltzmann equation at a constant relaxation time, on r²SCAN's bands with spin–orbit coupling", "program": "The DFT code and BoltzTraP2 26.3.1", "known_error": "In our only tests with gaps over 1 eV in r²SCAN, on three oxides and TiCoSb, whose gaps reach 2.2 eV, it fell short of all 14 measured coefficients, typically by a third. Our checks add no k-points between the lines that a note describes, so a value can occasionally be off by several times what they show, above all where many bands cross near an edge, as in a supercell."}, "notes": ["Each mass is that of one parabolic band with as many electrons and the same conductivity or Seebeck coefficient.", "The values without an axis are for grains of all orientations side by side.", "While one sign of carrier conducts, the coefficient depends on how the relaxation time changes with energy, and not on its length. The second set of values has scattering in proportion to the density of states, which in doped crystals missed measurements by more, nearly always falling short, and sometimes had the wrong sign.", "The highest power factor is sought among the dopings of 10¹⁷ to 10²¹ per cm³ that give the coefficient the carriers' own sign, and leave the Fermi level within 0.5 eV of the gap.", "Doping only moves the Fermi level in the static crystal's bands, which is crude at 10²¹ per cm³. Phonon drag and polarons are left out, and whether the crystal can be so doped or so heated isn't calculated.", "The remaining notes are on the crystal's structure and ground state.", "The gap in r²SCAN is typically 20 to 30% too narrow, by our tests."], "values": {"net_doping_per_cm3": [1e+18, 1e+19, 1e+20, 1e+21], "seebeck_coefficient_microvolt_per_K": {"300 K": [-425, -232, -80, null], "600 K": [-516, -320, -142, null], "900 K": [-571, -374, -187, null]}, "seebeck_coefficient_with_scattering_by_density_of_states_microvolt_per_K": {"300 K": [-379, -189, -52, null], "600 K": [-466, -271, -100, null], "900 K": [-518, -321, -138, null]}, "seebeck_coefficient_by_axis_microvolt_per_K": {"a": {"300 K": [null, -232, -81, null], "600 K": [-516, -320, -142, null], "900 K": [-571, -374, -188, null]}, "b": {"300 K": [-426, -233, -82, null], "600 K": [-518, -322, -144, null], "900 K": [-574, -377, -191, null]}, "c": {"300 K": [-424, -232, -78, null], "600 K": [-514, -317, -138, null], "900 K": [-566, -369, -182, null]}}, "conductivity_over_relaxation_time_1e18_per_ohm_m_s": {"300 K": [0.047, 0.47, 4.4, null], "600 K": [0.045, 0.45, 4.3, null], "900 K": [0.043, 0.43, 4.2, null]}, "conductivity_over_relaxation_time_by_axis_1e18_per_ohm_m_s": {"a": {"300 K": [null, 0.49, 4.7, null], "600 K": [0.047, 0.47, 4.5, null], "900 K": [0.045, 0.45, 4.4, null]}, "b": {"300 K": [0.05, 0.49, 4.8, null], "600 K": [0.048, 0.48, 4.7, null], "900 K": [0.047, 0.47, 4.6, null]}, "c": {"300 K": [0.042, 0.41, 3.9, null], "600 K": [0.04, 0.39, 3.7, null], "900 K": [0.037, 0.37, 3.6, null]}}, "fermi_level_above_the_conduction_band_bottom_eV": {"300 K": [-0.06, 0.01, 0.12, null], "600 K": [-0.18, -0.06, 0.11, null], "900 K": [-0.32, -0.14, 0.08, null]}, "conductivity_mass_in_electron_masses": {"300 K": [0.6, 0.6, 0.63, null], "600 K": [0.63, 0.63, 0.65, null], "900 K": [0.65, 0.66, 0.68, null]}, "seebeck_mass_in_electron_masses": {"300 K": [0.59, 0.59, 0.6, null], "600 K": [0.6, 0.6, 0.61, null], "900 K": [0.61, 0.61, 0.62, null]}, "highest_power_factor_over_relaxation_time_1e10_W_per_m_K2_s": {"300 K": 3.2, "600 K": 8.7, "900 K": 16}, "doping_at_that_power_factor_per_cm3": {"300 K": 4e+19, "600 K": 1e+20, "900 K": 2e+20}, "seebeck_coefficient_at_that_power_factor_microvolt_per_K": {"300 K": -132, "600 K": -137, "900 K": -134}, "gap_of_these_bands_eV": 4.8}, "structure": {"cell": {"a": 11.206, "b": 6.748, "c": 5.075}, "sites": [["Ca", "4a", 0, 0, 0], ["Ca", "4c", 0.2193, 0.25, 0.4903], ["Si", "4c", 0.4036, 0.25, 0.9272], ["O", "4c", 0.0391, 0.25, 0.7028], ["O", "4c", 0.4073, 0.25, 0.2475], ["O", "8d", 0.1623, 0.5555, 0.297]], "relaxed_in": "r²SCAN", "starting_structure": "a measured one from the Crystallography Open Database"}, "ground_state": {"method": "r²SCAN", "program": "dft", "energy_above_hull_meV_per_atom": 0, "magnetic_order": "none"}, "notes_on_the_results": {"notes": ["The bands have a gap of 4.80 eV, against a gap of 4.80 eV without spin–orbit coupling.", "Within 0.3 eV of their bottom, the conduction bands have minima at Γ (one valley).", "The sums count the calculated bands' states within 1.2 eV of the band edges, with BoltzTraP2's limit on the Fermi function's argument (fd._FD_XMAX) set to 60. For the second set, our script finds the mean squared velocity at each energy in bins of 0.005 meV, on up to eight randomly shifted k-meshes.", "BoltzTraP2 interpolated the bands from 188 k-points that symmetry leaves distinct, and misses further points near the edges by about 1 meV. The crystal's lattice planes lie up to 11.2 Å apart, so each k-point near a band edge was put on a line of 12 across the zone, at right angles to those planes. As a check, the sums were repeated with lines of half as many, and with a Fourier series that is smoother from one line to the next, each time with other random shifts. That changes the given tables of Seebeck coefficients and conductivities by 5% or less, with a coefficient's size taken as at least 86 μV/K and at most 500. Any that it changes by over 5%, or doesn't give, is null, as is an axis's coefficient wherever its conductivity is. So is any mass or power factor that rests on one, or itself changes by over 10%, or whose best doping isn't settled.", "A Seebeck coefficient is also null where the Fermi level would lie over 0.5 eV beyond the gap, which wasn't calculated."]}, "run_times": {"this_property": ["r²SCAN+SOC single point with band energies, 4 runs (28 atoms, 24 k-points): from 22 s (bands at 8 k-points) to 3.3 min (bands at 122 k-points) on 16 vCPUs, summing to 5.3 min.", "BoltzTraP2, band interpolation and Boltzmann transport, 3 runs (28 atoms, 20 bands): from 22 s (110 irreducible k-points) to 29 s (188 irreducible k-points) on 4 vCPUs (AMD EPYC), summing to 79 s.", "BoltzTraP2, band interpolation and search for valleys (28 atoms, 20 bands, 72 irreducible k-points): 3 s on 4 vCPUs (AMD EPYC).", "Together these used 90 vCPU-minutes."]}}